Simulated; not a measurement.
{"film": "amorphous In–Ga–Zn oxide (In:Ga:Zn = 4:1:1)", "defect": "one added Cl", "series": "Added Cl atoms in amorphous In–Ga–Zn oxide (In:Ga:Zn = 4:1:1), from site to site", "method": "Plane-wave PAW DFT in our DFT code, at the one k-point (¼, ¼, ¼) and at the film's own fixed lattice. r²SCAN found the structures, with the middle of a smooth cutoff at 330 eV in the searches and then at 540 eV. HSE06, DD-PBE0 and HISS are single points at those structures, at 510 eV. DD-PBE0 has 1/ε∞ = 0.257 of exact exchange, by the film's calculated ε∞, and HISS is a double range-separated hybrid. An even number of electrons was relaxed without spin, and then tested for a lower magnetic state in r²SCAN, but not in the hybrids. \"HSE06, relaxed\" is no single point, but has each structure converged again in HSE06. At each charge DFT relaxed starting structures about the site. Where a first round of those gave a form of the wanted sort, with an even number of electrons, a learned potential proposed more. The lowest form of that sort was taken, which needn't be the lowest in the cell. Where hops were searched, it then settled, step by step, into any lower minimum that it reaches with its charge kept, either over less than 0.2 eV or, if that minimum is no hop away, by a way no higher than its lowest hop. The film wasn't annealed about it. Only the ion Cl⁻ was searched, between the film's atoms or in the place of an O that it pushes out. The first starts lay within about 3.5 Å of the chosen O, and were followed wherever they relaxed to. A formation energy has the Fermi level at the same method's conduction edge, counts Cl from ½Cl₂ at rest, and has Kumagai and Oba's correction for a charge's images. The edges are from a 2×2×2 mesh through Γ. Electrons that spread over more than a quarter of the atoms are the band's, and give no value. Atoms' charges and spins, lengths and harmonic wavenumbers are r²SCAN's, the last with all but the defect's own atoms held. A free energy adds the ideal gases, those atoms' modes and an O₂'s spin states, less the chosen O's three modes for each O of the film that those atoms include or replace, and no other change in the film's vibrations or edges. To see whether the glass itself had relaxed, each of r²SCAN's forms was undone and relaxed, which can miss a gain. A form one hop away wasn't, and may include one. It's the end of a hop that was recorded, and others may end lower. In, Ga and Zn count as bonded to O, F or N within 2.65, 2.35 and 2.5 Å, and to Cl within 0.35 more. Two anions are bonded within 2.1 Å, or 2.3 with Cl. A metal's count of O leaves out an added O₂. Its bond to O is broken or made if it passes that length by 0.15 Å on both sides. Coordinates are in Å from the middle of the defect's anions, or from the O that has most of a lone hole, as are a form's distances to the chosen site and to other forms. The film's change leaves out any atom that is added or taken out, with its bonds.", "film's_making": "The film is modelled by 7 cubic, periodic and stoichiometric cells of 174 atoms, with no surface and no hydrogen of their own. A learned potential cooled each from a melt, at 10 K/ps from 1,900 to 700 K, at no pressure. 1 more of this film's cells was dropped for beginning to crystallise. r²SCAN relaxed the cells to zero pressure, though a cube keeps a shear stress of about 1 GPa, and aged them: it put a vacancy (neutral, and +2) or a proton at each O, or a hydride beside each metal atom, relaxed, undid that and relaxed again, and kept any form that was over 0.04 eV lower with no O–O or metal–metal bond. A wider search can still find lower ones. A sputtered or ALD film isn't made so, and its structure may differ.", "known_errors": "At 30 sites of ten such defects in three compositions, r²SCAN's search was repeated with up to twice the starts and other random shakes. Of their 55 forms, 51 kept their energy within 0.05 eV. The other four differed by 0.3 to 0.5 eV (20 to 35% of r²SCAN's mean gap), two each way, so a search can miss a lower form. In cells four times as large, relaxed again in r²SCAN at the lower cutoff and with no new search, 55 formation energies moved by 0.13 eV, and 39 levels by 0.12 (root mean squares; both about 9% of that gap). Those of charged added O, of two holes and of two trapped electrons moved by up to 0.5. At the same structures, 16 r²SCAN levels differed in VASP by 0.04 eV, and 47 formation energies by 0.08 (root mean squares; 3 and 6% of that gap).", "lab_check": "No energy or level of this defect in an amorphous film was compared with a measurement, so those and their trends with composition are unchecked. In crystals, the enthalpies of making ZnCl₂, GaCl₃ and InCl₃ from their metals' oxides and Cl₂, with O₂ given off, were compared with measured ones, at 298 K and with r²SCAN's harmonic modes. HSE06's were 0.06 eV off for each Cl (a root mean square; 25% of these small enthalpies), within our bar of 0.2 eV, r²SCAN's 28%, DD-PBE0's 24% and HISS's 9%. HSE06's changes between metals were off by 12% of the measured changes, within our bar of 50%. None has dispersion, which would lower these open crystals, so errors may cancel there. HSE06's gap of amorphous InGaZnO₄ is 21% under measured ones, and DD-PBE0's and HISS's are 8 to 9% over.", "cell": {"atoms": "In48 Ga12 Zn12 O102", "side_Å": 13.17, "film's_density_g/cm³": 6.37}, "site": "cell 6, site 86, an O that was chosen at random, apart from its cell's others", "cell's_gap_eV": {"r²SCAN": 1.11, "HSE06": 2.15, "DD-PBE0": 2.91, "HISS": 3.1, "HSE06, relaxed": 2.23}, "calculated_static_permittivity_in_the_correction": 14.0, "charges": [{"charge": "−1", "starting_structures": "54", "it_is": "a chloride ion", "its_anions": [{"atom": "Cl", "its_metals_(and_how_many_O_each_has)": "Zn at 2.33 Å (3 O), Zn at 2.52 Å (4 O), In at 2.64 Å (5 O)", "Bader_charge_e": -0.65}], "from_the_chosen_site_Å": 3.42, "film's_change": {"furthest_move": "O by 3.59 Å", "move_over_0.5_Å": "5 O, 1 Ga, 1 Zn and 2 In", "bonds_broken": "7 In–O, 1 Ga–O and 4 Zn–O", "bonds_made": "4 In–O, 1 Ga–O and 3 Zn–O"}, "atoms_within_3.5_Å_xyz": "Cl 0.00 0.00 0.00; Zn -0.64 -2.08 -0.83; Zn -0.21 2.08 -1.39; In 2.06 -0.68 1.51; O -2.08 1.63 -1.51; O -1.86 -2.40 0.75; O 1.52 1.62 -2.28; O 2.82 -1.61 -0.19; Ga -2.91 1.63 0.14; O 1.68 1.03 2.73; O 0.74 -1.91 2.68", "its_own_atoms'_wavenumbers_cm⁻¹": [234, 211, 123], "formation_energy_eV": {"r²SCAN": -0.92, "HSE06": -0.99, "DD-PBE0": -1.36, "HISS": -1.92, "HSE06, relaxed": -1.03}, "of_which_the_images'_correction_in_r²SCAN_eV": 0.04, "to_add_for_a_free_energy_eV": {"against": "1 bar of Cl₂"}}], "notes": ["At charge −1, this is the form into which it settled while its hops were searched, 0.05 eV under the first search's lowest in r²SCAN.", "At charge −1, the film doesn't go back once the defect is undone, but in r²SCAN stays 0.33 eV over where it began."], "note_on_the_runs": "A run of rough relaxations has up to four, with the time of all and the steps of the longest.", "run_times": ["rough r²SCAN relaxations of a search, in our DFT code, 18 runs (174 to 175 atoms): 155 to 1,593 s each on 4 vCPUs (AMD EPYC, Intel Xeon).", "relaxations with a learned potential, and not DFT (175 atoms): 8 s on one shared H100.", "r²SCAN relaxation and single point, in our DFT code, 5 runs (174 to 175 atoms): 218 to 513 s each on 8 vCPUs (AMD EPYC, Intel Xeon).", "single points in HSE06, DD-PBE0, HISS, with the search for lower states, in our DFT code, 2 runs (175 atoms): 44 to 52 s each on one H100.", "HSE06 relaxation and single point, in our DFT code, 2 runs (175 atoms): 37 to 47 s each on one H100.", "r²SCAN force constants by finite differences, in our DFT code, 3 runs (174 to 175 atoms): 218 to 391 s each on 8 vCPUs (AMD EPYC, Intel Xeon).", "the molecule Cl₂ in each method, with its modes, in our DFT code (2 atoms): 248 s on 8 vCPUs (Intel Xeon).", "rough r²SCAN relaxations of a search, in our DFT code (174 atoms): 61 s on 8 vCPUs (AMD EPYC).", "single points in HSE06, DD-PBE0, HISS, with the search for lower states, in our DFT code (174 atoms): 40 s on one H200.", "HSE06 relaxation and single point, in our DFT code (174 atoms): 30 s on one H200.", "single points in r²SCAN, HSE06, DD-PBE0, HISS, with the search for lower states, in our DFT code (174 atoms): 136 s on one H200.", "single points in HSE06, with the search for lower states, in our DFT code (174 atoms): 39 s on one H200."]}